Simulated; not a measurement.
{"formula": "Ti2FePtSb2", "space_group": "I-42d", "property": "lattice thermal conductivity", "of": {"temperature_K": 600}, "method": {"name": "the phonons' Boltzmann equation with three-phonon, four-phonon and isotope scattering, and wave-like tunnelling between branches, on forces from r²SCAN", "program": "The DFT code, phono3py 4.13 and FourPhonon 1.3, with our own scripts for the force constants", "known_error": "In our test of r²SCAN near 300 K on 44 crystals that are bonded in three dimensions, it lay typically 13% above single crystals' measured values and 50% above polycrystals', and one in ten was off by a factor of 2."}, "notes": ["The crystal is taken as perfectly ordered, and any mixing of its elements on one kind of site, as in a solid solution, would usually lower the conductivity, and greatly if their masses differ widely.", "The conductivity is a mean over directions, for the perfect lattice as it is at 0 K, whether or not that survives to this temperature.", "The force constants were fitted to the forces in 118 randomly displaced supercells, with Born charges found by perturbation theory with r²SCAN.", "The strongest bonds set the cubic forces' share, which says little of a loosely held atom.", "The carriers' medians are weighted by the heat that each mode carries, and that of the free path needn't be the product of the other two. These medians follow whichever modes still carry the heat, so more scattering can raise them.", "Branches are counted from the lowest at each wavevector.", "The phonons' mesh has 810 wavevectors, and a listed mode's share of the heat is that of all its equivalent wavevectors together. The modes nearest Γ also stand for the longer waves that the mesh misses, so their shares, and those of the lowest frequencies, depend on the mesh.", "Tunnelling between branches is in the conductivity, and is left out of the shares of the heat and of the medians.", "Wavevectors q are in the reciprocal axes of the conventional cell.", "The values leave out spin–orbit coupling."], "caution": "The crystal's structure or ground state is in some doubt; see the notes after the results.", "values": {"conductivity_W_per_m_K": 4.9, "conductivity_by_axis_W_per_m_K": {"a": 5.0, "b": 5.0, "c": 4.7}, "isotopically_pure_conductivity_W_per_m_K": 4.9, "conductivity_in_100_nm_grains_W_per_m_K": 3.3, "frequency_below_which_heat_is_carried_in_100_nm_grains_cm-1": {"50%": 68, "90%": 173}, "percent_of_heat_by_the_lowest_three_branches_in_100_nm_grains": 72, "lattice_thermal_diffusivity_mm2_per_s": 2.2, "isochoric_heat_capacity_MJ_per_m3_K": 2.22, "heat_carriers": {"median_free_path_nm": 40, "median_speed_km_per_s": 2.6, "median_lifetime_ps": 13, "percent_of_heat_capacity_that_carries_half_the_heat": 0.95}, "frequency_below_which_heat_is_carried_cm-1": {"50%": 57, "90%": 144}, "percent_of_heat_by_frequency_cm-1": {"0 to 25": 12, "25 to 50": 31, "50 to 75": 29, "75 to 100": 12, "100 to 125": 3, "125 to 150": 3, "150 to 175": 3, "175 to 200": 1, "200 to 225": 1, "over 225": 4}, "percent_of_heat_by_branch": {"1": 26, "2": 26, "3": 29, "4": 2, "5": 1, "6": 1, "7 to 36": 15}, "modes_that_carry_the_most_heat": [{"branch": 3, "at": "q = (1/9, 0, 1/5)", "equivalent_wavevectors": 8, "frequency_cm-1": 43, "speed_km_per_s": 4.9, "lifetime_ps": 31, "percent_of_heat": 4.7}, {"branch": 3, "at": "q = (1/9, 0, 0)", "equivalent_wavevectors": 4, "frequency_cm-1": 32, "speed_km_per_s": 5.2, "lifetime_ps": 43, "percent_of_heat": 4.4}, {"branch": 3, "at": "q = (1/9, 1/9, 1/5)", "equivalent_wavevectors": 8, "frequency_cm-1": 53, "speed_km_per_s": 4.8, "lifetime_ps": 22, "percent_of_heat": 2.9}, {"branch": 1, "at": "q = (1/9, 0, 0)", "equivalent_wavevectors": 4, "frequency_cm-1": 16, "speed_km_per_s": 2.6, "lifetime_ps": 95, "percent_of_heat": 2.5}, {"branch": 3, "at": "q = (2/9, 1/9, 1/5)", "equivalent_wavevectors": 16, "frequency_cm-1": 73, "speed_km_per_s": 4.1, "lifetime_ps": 13, "percent_of_heat": 2.1}, {"branch": 1, "at": "q = (1/9, 0, 1/5)", "equivalent_wavevectors": 8, "frequency_cm-1": 23, "speed_km_per_s": 2.8, "lifetime_ps": 41, "percent_of_heat": 2.0}, {"branch": 3, "at": "q = (1/9, 1/9, 0)", "equivalent_wavevectors": 4, "frequency_cm-1": 44, "speed_km_per_s": 4.9, "lifetime_ps": 26, "percent_of_heat": 1.9}, {"branch": 2, "at": "q = (1/9, 0, 0)", "equivalent_wavevectors": 4, "frequency_cm-1": 17, "speed_km_per_s": 2.7, "lifetime_ps": 67, "percent_of_heat": 1.9}], "heat_capacity_weighted_anharmonic_linewidth_percent_of_frequency": 1.1, "cubic_forces_at_classical_thermal_displacements_percent_of_harmonic": 19, "four_phonon_percent_of_heat_carrying_phonons_scattering": 6, "tunnelling_percent_of_conductivity": 4}, "structure": {"cell": {"a": 6.056, "c": 11.966}, "sites": [["Ti", "8d", 0.2374, 0.25, 0.125], ["Fe", "4a", 0, 0, 0], ["Pt", "4b", 0, 0, 0.5], ["Sb", "8d", 0.769, 0.25, 0.125]], "relaxed_in": "r²SCAN", "starting_structure": "a calculated one from the Open Quantum Materials Database"}, "ground_state": {"method": "r²SCAN", "program": "dft", "energy_above_hull_meV_per_atom": 0, "magnetic_order": "none"}, "notes_on_the_results": {"notes": ["The conductivity would be 6% higher without four-phonon scattering, and unchanged in the relaxation-time approximation.", "Our own correction for the longest sound waves, which phono3py's mesh samples poorly, gives 11% of the conductivity.", "The grains' walls are taken to scatter every phonon. The conductivity in grains includes 0.21 W/(m K) of tunnelling, which was calculated again with the walls' scattering added to the modes' widths.", "Tunnelling isn't calculated again for the mean values without four-phonon scattering and with one isotope of each element, but is held at 0.21 W/(m K).", "By the fitted force constants, the lowest optical mode at Γ is 100 cm⁻¹, moving the atoms mostly perpendicular to c, with 51% of its kinetic energy on Pt and 39% on Sb; and the lowest mode of the waves that double the cell, at the zone-boundary point q = (0, 0, 1), is 63 cm⁻¹, moving the atoms mostly perpendicular to c, with 42% of its kinetic energy on Sb, 33% on Pt and 16% on Ti. A mode can be low because its atoms are heavy, so these shares needn't show which atom is held most loosely.", "A separate calculation of its harmonic spectrum, by frozen waves, found no imaginary mode at its own wavevectors.", "The remaining notes are on the crystal's structure and ground state.", "Without spin–orbit coupling, a narrow gap in r²SCAN of a compound of Sb, Te, Hg or Tl can be too wide as well as too narrow."]}, "run_times": {"this_property": ["Drawing of randomly displaced supercells: 2 s on 4 vCPUs (AMD EPYC).", "r²SCAN single point, 112 runs: from 12 s (36 atoms, 12 k-points) to 44 s (60 atoms, 16 k-points) on 16 vCPUs (AMD EPYC), summing to 40 min.", "r²SCAN single point, 10 runs (36 atoms, 9 k-points): 30 to 50 s each on 4 vCPUs (AMD EPYC), summing to 6.5 min.", "r²SCAN DFPT permittivity and Born charges with their ground state (12 atoms, 5×5×5 k-mesh, further k-points of its own for the field's response): 31 s on 16 vCPUs (AMD EPYC).", "phono3py and FourPhonon, phonon Boltzmann transport with three-phonon scattering and randomly sampled four-phonon processes, after a fit of force constants to given forces (12 atoms, 810 three-phonon q-points): 4.2 min on 16 vCPUs (AMD EPYC).", "Together these used 12 vCPU-hours."]}}